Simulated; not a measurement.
{"formula": "CsTlSeO4", "space_group": "I-4", "property": "band gap", "method": {"name": "HSE06, without phonons or spin–orbit coupling, but for the values that name the coupling", "program": "dft", "known_error": "In our tests on 56 compounds of Tl, Pb or Bi, HSE06 without spin–orbit coupling missed the measured gap by 0.5 eV on average, and was usually too wide."}, "notes": ["HSE06's band edges were sought on its k-mesh, at points where the ground state's bands lie at or near their edges, and where its own levels pointed to a narrower gap. So a place that symmetry doesn't fix is usually taken from those bands, and is only rough.", "The change that spin–orbit coupling makes to the gap is from HSE06 made self-consistent with it.", "In our tests on 16 gaps under 4 eV, HSE06 with the coupling was 0.2 eV narrower than measured on average, and it can be 1 eV narrower in an ionic crystal.", "Coordinates of k are in the reciprocal axes of the conventional cell."], "structure": {"cell": {"a": 6.63, "c": 8.646}, "sites": [["Cs", "2a", 0, 0, 0], ["Tl", "2b", 0, 0, 0.5], ["Se", "2c", 0, 0.5, 0.25], ["O", "8g", 0.1232, 0.3353, 0.3578]], "relaxed_in": "r²SCAN+rVV10", "starting_structure": "a calculated one from the Alexandria database"}, "values": {"band_gap_eV": 5.28, "gap_type": "indirect", "valence_top_at": "near k = (0.18, 0.27, 0.02)", "conduction_bottom_at": "zone-boundary point k = (0.5, 0, 0.5)", "least_direct_gap_eV": 5.32, "least_direct_gap_at": "zone-boundary point k = (0.5, 0, 0.5)", "band_gap_with_spin_orbit_eV": 5.03, "least_direct_gap_with_spin_orbit_eV": 5.06}, "ground_state": {"method": "r²SCAN+rVV10", "program": "dft", "energy_above_hull_meV_per_atom": 107, "band_gap_eV": 4.36, "band_gap_with_spin_orbit_eV": 4.1, "magnetic_order": "none"}, "run_times": {"this_property": ["HSE06 single point with band energies, 2 runs (7 atoms, 3×3×3 k-mesh): 12 s (bands at 4 k-points) and 19 s (bands at 7 k-points) on 16 vCPUs (Intel Xeon).", "HSE06+SOC single point with band energies (7 atoms, 3×3×3 k-mesh, bands at 4 k-points): 89 s on 16 vCPUs (Intel Xeon).", "Together these used 32 vCPU-minutes."]}}